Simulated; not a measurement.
{"formula": "SrTiO3", "space_group": "I4/mcm", "property": "band gap under pressure", "method": {"name": "r²SCAN, from cells of slightly less and more volume with the shape and atoms relaxed, at 0 K", "program": "dft", "known_error": "In our tests of r²SCAN on nine mostly stiff crystals without moments, the gap's dE/d ln V was on average 1.0 eV from the measured one and its dE/dP 7 meV per GPa, though a soft crystal's error per GPa can be many times that."}, "notes": ["The remaining notes are on the crystal's structure and ground state.", "The gap in r²SCAN is typically 20 to 30% too narrow, by our tests."], "structure": {"cell": {"a": 5.518, "c": 7.827}, "sites": [["Sr", "4b", 0, 0.5, 0.25], ["Ti", "4c", 0, 0, 0], ["O", "4a", 0, 0, 0.25], ["O", "8h", 0.2333, 0.7333, 0]], "relaxed_in": "r²SCAN", "starting_structure": "a calculated one from the Open Quantum Materials Database"}, "values": {"gap_slope_with_pressure_meV_per_GPa": 17.7, "gap_slope_with_log_volume_eV": -3.29, "least_direct_gap_slope_with_log_volume_eV": -3.29, "hydrostatic_bulk_modulus_GPa": 186}, "measured": ["The measured bulk modulus is 177 GPa, by resonant ultrasound spectroscopy, on a single crystal, for the crystal whose published structure has space group Pm-3m (Theuss et al., arXiv:2303.03473, 2023).", "Crystals usually soften as they warm, so a modulus that is measured at room temperature tends to lie below the true one at 0 K.", "Measured on SrTiO3 (perovskite, Pm-3m): bulk modulus 178.7 GPa (isothermal).", "Measured on SrTiO3 (Pm-3m): bulk modulus 176 GPa.", "Measured on SrTiO3 (Pm-3m): bulk modulus 174.1 GPa (adiabatic)."], "ground_state": {"method": "r²SCAN", "program": "dft", "energy_above_hull_meV_per_atom": 0, "band_gap_eV": 2.31, "magnetic_order": "none"}, "notes_on_the_results": {"notes": ["With 2% less and more volume (steps of 0.02 in ln V), and the shape and atoms relaxed, the pressure changes by +3.88 and −3.55 GPa, which is a bulk modulus of 186 GPa. Each 1% of volume changes a by 0.35% and c by 0.30%.", "The r²SCAN gap changes by +65 meV when squeezed and by −67 meV when stretched, so dE/d ln V is −3.29 eV and dE/dP is 17.7 meV per GPa.", "The gap stays direct, so the least direct gap has nearly the same slope.", "The remaining notes are on the crystal's structure and ground state.", "The crystal's relaxation began in space group Cmcm with 20 atoms in the primitive cell, and ended within 0.03 Å of the higher symmetry of space group I4/mcm."]}, "run_times": {"this_property": ["r²SCAN relaxation in a fixed cell, 5 runs (10 atoms, 7×7×7 k-mesh): from 6 s (1 step) to 13 s (3 steps) on 4 vCPUs (AMD EPYC), summing to 46 s.", "r²SCAN single point with band energies, 3 runs (10 atoms, 75 k-points): from 6 s to 7 s (both of those: bands at 29 k-points) on 4 vCPUs (AMD EPYC), summing to 20 s.", "Together these used 4.4 vCPU-minutes."]}}